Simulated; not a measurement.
{"formula": "MnInTiTe3", "space_group": "P2_1/m", "property": "altermagnetism and spin splitting", "method": {"name": "r²SCAN+rVV10", "program": "dft", "known_error": "Its classing of a given order agreed with a second analysis for all 137 antiferromagnets in our tests, so it is as sure as the calculated order and structure."}, "notes": ["These values belong to the calculated collinear order, which may well not be the real one, and another order would have others.", "In the calculated order, spins are opposed in all of the Mn–Ti pairs at 3.31 Å and in none at 3.54 Å. The real crystal's pattern can be another.", "The values leave out spin–orbit coupling.", "The remaining notes are on the crystal's structure and ground state.", "r²SCAN+rVV10 can choose the wrong magnetic order, or give one to a crystal that really has none."], "caution": "The crystal's structure or ground state is in some doubt; see the notes after the results.", "values": {"is_altermagnet": false, "largest_spin_moment_within_a_sphere_μB": 4.04}, "structure": {"cell": {"a": 4.073, "b": 10.775, "c": 7.662, "beta": 103.91}, "sites": [["Mn", "2e", 0.4873, 0.25, 0.0765], ["In", "2e", 0.2051, 0.25, 0.4816], ["Ti", "2a", 0, 0, 0], ["Te", "2e", 0.8918, 0.25, 0.8462], ["Te", "4f", 0.3678, 0.5424, 0.7353]], "relaxed_in": "r²SCAN+rVV10", "starting_structure": "a calculated one from the Open Quantum Materials Database"}, "ground_state": {"method": "r²SCAN+rVV10", "program": "dft", "energy_above_hull_meV_per_atom": 68, "magnetic_order": "antiferromagnetic"}, "notes_on_the_results": {"notes": ["It isn't an altermagnet, since a translation takes one spin's atoms to the other's, which makes the two spins' bands the same at every k-point. None of the orders that were searched is one.", "The remaining notes are on the crystal's structure and ground state.", "The crystal's relaxation began in space group Cmcm with 12 atoms in the primitive cell, and didn't keep that symmetry.", "The ground state's band edges weren't searched for again with spin–orbit coupling, so its gap with that may be too wide.", "Calculated moments can open a gap as narrow as this crystal's in one that is really a metal, as r²SCAN's do in TaSe₂, though a real gap may also be wider."]}}